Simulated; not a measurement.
{"formula": "CeWO4Cl", "space_group": "P2_1/c", "property": "relaxed structure and ground state", "method": {"name": "PBE+D3", "program": "dft", "in_general": "The crystal is relaxed with density functional theory in a plane-wave PAW code, using PBE+D3, with spin. That is PBE, a GGA functional, with the D3(BJ) correction for dispersion forces. DFT starts from a learned potential's guess (PET-MAD or PET-OMat) where that lies near the starting structure, and from the starting structure too where the guess goes far. A few collinear magnetic orders are tried wherever a moment survives, and the relaxation keeps the starting symmetry unless such an order lowers it. All this is at 0 K, for perfectly ordered crystals, without zero-point energy, spin–orbit coupling or a Hubbard U.", "caveats": ["The ground state's runs didn't search the filling of the open d or f shell, so a state of lower energy, perhaps with a gap, may have been missed."]}, "notes": ["Ce's 4f electrons are in the valence. Functionals often place such levels poorly, and we haven't tested PBE+D3 on them."], "caution": "Some of these results are doubtful; see the notes after them.", "structure": {"cell": {"a": 19.652, "b": 5.972, "c": 7.606, "beta": 101.07}, "sites": [["Ce", "4e", 0.1051, 0.19, 0.1768], ["Ce", "4e", 0.3949, 0.6898, 0.0709], ["W", "4e", 0.1763, 0.7499, 0.9713], ["W", "4e", 0.3237, 0.2493, 0.7828], ["O", "4e", 0.1313, 0.0211, 0.477], ["O", "4e", 0.134, 0.0199, 0.9041], ["O", "4e", 0.1683, 0.6816, 0.7111], ["O", "4e", 0.2324, 0.2492, 0.7399], ["O", "4e", 0.2675, 0.7457, 0.0088], ["O", "4e", 0.3319, 0.183, 0.5389], ["O", "4e", 0.3666, 0.5216, 0.7701], ["O", "4e", 0.3677, 0.5209, 0.3445], ["Cl", "4e", 0.0094, 0.7318, 0.632], ["Cl", "4e", 0.4905, 0.2349, 0.622]], "relaxed_in": "PBE+D3", "starting_structure": "a measured one from the Crystallography Open Database", "before_relaxation": {"space_group": "Pc", "cell": {"a": 19.606, "b": 5.895, "c": 7.801, "beta": 101.47}, "sites": [["Ce", "2a", 0, 0.0523, 0], ["Ce", "2a", 0.2076, 0.447, 0.8499], ["Ce", "2a", 0.5, 0.0542, 0.7458], ["Ce", "2a", 0.7077, 0.4475, 0.1028], ["W", "2a", 0.2817, 0.0029, 0.1087], ["W", "2a", 0.4254, 0.4984, 0.9294], ["W", "2a", 0.7819, 0.0014, 0.9141], ["W", "2a", 0.9262, 0.497, 0.7389], ["O", "2a", 0.2398, 0.276, 0.586], ["O", "2a", 0.2408, 0.2702, 0.1498], ["O", "2a", 0.2746, 0.0764, 0.8788], ["O", "2a", 0.335, 0.494, 0.9282], ["O", "2a", 0.3714, 0.008, 0.673], ["O", "2a", 0.4269, 0.4361, 0.705], ["O", "2a", 0.47, 0.243, 0.0193], ["O", "2a", 0.4741, 0.2338, 0.4542], ["O", "2a", 0.7403, 0.2711, 0.8424], ["O", "2a", 0.7413, 0.2776, 0.3952], ["O", "2a", 0.7705, 0.0649, 0.1379], ["O", "2a", 0.834, 0.487, 0.669], ["O", "2a", 0.8715, 0.028, 0.4291], ["O", "2a", 0.9343, 0.4565, 0.9679], ["O", "2a", 0.9731, 0.239, 0.2623], ["O", "2a", 0.9741, 0.2463, 0.7056], ["Cl", "2a", 0.0917, 0.4903, 0.0445], ["Cl", "2a", 0.1145, 0.0108, 0.8077], ["Cl", "2a", 0.5919, 0.4882, 0.7957], ["Cl", "2a", 0.615, 0.0153, 0.0579]]}}, "values": {"volume_Å3_per_atom": 15.64, "density_g_per_cm3": 6.42, "formation_energy_eV_per_atom": -2.59, "band_gap_eV": 0.0, "magnetic_order": "ferromagnetic", "net_spin_moment_μB_per_formula_unit": 0.96, "largest_atomic_spin_moment_μB": 0.83}, "measured": ["The calculation began from the structure of COD 7714752 (Jiao et al., Dalton Transactions, 2023, doi:10.1039/d3dt03640e)."], "notes_on_the_results": {"notes": ["Relaxed CeWO₄Cl: space group P2_1/c, 56 atoms in the primitive cell, 15.64 Å³ per atom, 6.42 g/cm³", "The crystal began in space group Pc with 56 atoms in the primitive cell, and ended within 0.03 Å of this higher symmetry.", "Neighbours: Ce1 and Ce2 have 6 O at 2.42 to 2.54 Å and 3 Cl at 2.93 to 3.14 Å [1 more Cl at 3.90 to 3.91 Å]. W1 and W2 have 5 O at 1.76 to 2.00 Å [WO₅ trigonal bipyramid]. O1, O2, O7 and O8 have 1 W at 1.84 to 1.85 Å and 2 Ce at 2.42 to 2.47 Å. O3 and O6 have 2 W at 1.91 to 2.00 Å (154 to 155° apart) and 1 Ce at 2.53 to 2.54 Å. O4 and O5 have 1 W at 1.76 Å and 1 Ce at 2.48 Å. Cl1 and Cl2 have 3 Ce at 2.93 to 3.14 Å. The shortest Ce–W distance is 3.49 Å, W–W 3.80 Å and Ce–Ce 3.87 Å.", "DFT ends in this structure from a learned potential's guess. From the starting structure it ends in a similar one, which isn't clearly lower.", "Formation energy: −2.590 eV per atom, from fcc Ce (space group Fm-3m), bcc W (space group Im-3m), O₂ molecules and Cl₂ molecules.", "Magnetism: undecided, since the lowest states are too close to rank with confidence. One has a net moment of 0.5 μB per formula unit, and the results here are for another, which is ferromagnetic, with a net moment of 0.96 μB per formula unit (μ₀M = 0.102 T). The moments within atomic spheres, whose radii are about 0.4 of each atom's shortest bond and so grow with it, are Ce1 0.83, Ce2 0.82, W1 0.03 μB.", "This is the lowest state found from 20 collinear starts. On the structure to which parallel spins first relaxed, rougher runs with fewer k-points give the states these energies in meV per Ce, by the share of pairs that are opposed: parallel, 0; half of Ce1–Ce1 at 3.87 Å, all of Ce2–Ce2 at 5.01 Å, all of Ce1–Ce1 at 5.02 Å and all of Ce1–Ce2 at 6.33 Å, +0.3; half of Ce1–Ce1 at 3.87 Å, half of Ce2–Ce2 at 5.01 Å, half of Ce1–Ce1 at 5.02 Å and none of Ce1–Ce2 at 6.33 Å, +0.4; all of Ce1–Ce1 at 3.87 Å, half of Ce2–Ce2 at 5.01 Å, half of Ce1–Ce1 at 5.02 Å and half of Ce1–Ce2 at 6.33 Å, +0.5. The list leaves out further states, from +0.4 up.", "Band gap (PBE+D3): none, so it is a metal. Its Fermi level lies about 0.4 eV above a gap of about 2.0 eV, with 8 electrons between them for every 56 atoms. The density of states at the Fermi level, averaged over about 0.1 eV, is 0.52 per eV per atom. Its spin polarisation is 79%, in favour of the majority spin. It is on the verge of being a half-metal, and isn't counted as one: the majority spin has a gap of 0.08 eV, with the Fermi level within 0.05 eV of its upper edge."]}, "run_times": {"this_calculation": ["The learned potential PET-MAD, first guess at the structure, which DFT may not use (56 atoms): 25 s on 4 vCPUs (AMD EPYC).", "PBE+D3 single point, with its SCF unconverged, 8 runs (spin-polarised): from 7.7 min (56 atoms, 24 k-points, light settings) to 3.5 h (56 atoms, 120 k-points) on 16 vCPUs, summing to 5.9 h.", "PBE+D3 single point, with its SCF unconverged, 2 runs (112 atoms, 60 k-points, spin-polarised): 88 min to 3.3 h each on 32 vCPUs (Intel Xeon).", "PBE+D3 single point, 39 runs: from 30 s (56 atoms, 24 k-points, light settings) to 55 min (56 atoms, 24 k-points, spin-polarised, light settings) on 16 vCPUs, summing to 12 h.", "PBE+D3 single point, 6 runs (spin-polarised): from 16 min (112 atoms, 16 k-points, light settings) to 2.5 h (56 atoms, 120 k-points) on 32 vCPUs, summing to 7.1 h.", "PBE+D3 relaxation, 6 runs: from 4.1 min (56 atoms, 18 k-points, spin-polarised, 2 steps) to 4.1 h (112 atoms, 30 k-points, spin-polarised, 10 steps) on 16 vCPUs, summing to 8.4 h.", "PBE+D3 relaxation, 5 runs (56 atoms, spin-polarised): from 3.8 h (50 k-points, 18 steps) to 6.9 h (100 k-points, 23 steps) on 32 vCPUs, summing to 24 h.", "PBE+D3 relaxation, with its SCF unconverged, 5 runs (56 atoms, spin-polarised): from 12 min (50 k-points) to 71 min (100 k-points) on 16 vCPUs, summing to 3.8 h.", "PBE+D3 single point, out of memory (112 atoms, 60 k-points, spin-polarised): 2 s on 32 vCPUs (Intel Xeon).", "PBE+D3 single point with band energies, 2 runs (56 atoms, 120 k-points, spin-polarised): 15 min (bands at 53 k-points) and 51 min (bands at 113 k-points) on 32 vCPUs.", "s-dftd3, D3 dispersion energies at several volumes (56 atoms): 1 s on 4 vCPUs (AMD EPYC).", "Together these used 1658 vCPU-hours."]}}